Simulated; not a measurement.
{"formula": "Sc2Te3", "space_group": "P2_1/m", "property": "spin–orbit splittings at the band edges", "method": {"name": "r²SCAN with spin–orbit coupling", "program": "dft", "known_error": "In our tests on 11 semiconductors with no atom heavier than tellurium, r²SCAN's split-off energies were typically 5% under the measured ones (in Carrier and Wei, arXiv:cond-mat/0403409), while its gaps are usually too narrow, and its spin splittings have had only one test against measurement (Sakano et al., arXiv:1205.3005)."}, "notes": ["The bands, and so the gap, were made self-consistent with spin–orbit coupling, with no atom moved.", "The crystal has an inversion, which with time reversal keeps every level twofold, so no band's spins are split.", "Coordinates of k are in the reciprocal axes of the conventional cell.", "The remaining notes are on the crystal's structure and ground state.", "The ground state's two gaps alone don't show whether spin–orbit coupling has inverted the bands.", "With spin–orbit coupling a gap in r²SCAN+rVV10 is usually too narrow, unless the bands are inverted, so it needn't be nearer the real one than the gap without."], "caution": "Some of these results are doubtful; see the notes after them.", "structure": {"cell": {"a": 7.201, "b": 4.113, "c": 10.368, "beta": 102.78}, "sites": [["Sc", "2e", 0.1324, 0.25, 0.1464], ["Sc", "2e", 0.2701, 0.25, 0.5102], ["Te", "2e", 0.5217, 0.25, 0.3256], ["Te", "2e", 0.748, 0.25, 0.0043], ["Te", "2e", 0.9657, 0.25, 0.6608]], "relaxed_in": "r²SCAN+rVV10", "starting_structure": "a calculated one from the Alexandria database"}, "values": {"r²SCAN_gap_without_the_coupling_eV": 0.48, "r²SCAN_gap_with_the_coupling_eV": 0.21, "valence_top_at": "Γ", "conduction_bottom_at": "zone-boundary point k = (0.5, 0.5, −0.5)", "valence_split_off_energy_eV": 0.88, "valence_spin_splitting_meV": 0, "valence_spin_splitting_coefficient_α_eV_Å": 0, "conduction_spin_splitting_meV": 0, "conduction_spin_splitting_coefficient_α_eV_Å": 0}, "ground_state": {"method": "r²SCAN+rVV10", "program": "dft", "energy_above_hull_meV_per_atom": 15, "magnetic_order": "none"}, "notes_on_the_results": {"notes": ["In so narrow a gap the coupling may have inverted the bands, which this calculation doesn't check.", "Without the coupling, the valence edge at Γ has three levels within 58 meV. With it, the second pair of levels there lies 73 meV lower than the first, and the third 914 meV lower. That fits one threefold level which the crystal field has split, with a split-off energy of 877 meV, though the levels' orbitals weren't examined.", "Without the coupling, the conduction edge isn't a threefold level that lies clear of the other bands, so it gets no split-off energy.", "The remaining notes are on the crystal's structure and ground state.", "The crystal lies 15 meV per atom above another structure of this formula, a measured one (COD 9008008) in space group Fddd.", "In r²SCAN+rVV10, a gap as narrow as this crystal's is often half the real one, or less."]}, "run_times": {"this_property": ["r²SCAN single point, 2 runs (10 atoms): 8 s (36 k-points) and 15 s (120 k-points) on 4 vCPUs (AMD EPYC).", "r²SCAN single point with band energies (10 atoms, 80 k-points, bands at 151 k-points): 14 s on 16 vCPUs (AMD EPYC).", "r²SCAN single point with band energies (10 atoms, 80 k-points, bands at 27 k-points): 15 s on 4 vCPUs (AMD EPYC).", "r²SCAN+SOC single point with band energies (10 atoms, 48 k-points, with a search for the band edges over many further k-points): 23 s on 16 vCPUs (AMD EPYC).", "Together these used 12 vCPU-minutes."]}}